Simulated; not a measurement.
{"formula": "SrNi3Pd4O12", "space_group": "Im-3", "property": "plasma frequency and Fermi velocity", "method": {"name": "r²SCAN+U (U = 2.4 eV on Ni)", "program": "The DFT code and BoltzTraP2 26.3.1", "known_error": "In our tests on 28 metals, its plasma frequencies missed the measured ones by 13% in the median and were mostly too high, most of all in the magnets Fe and FeSn, at 1.7 and 2.6 times the measured."}, "notes": ["BoltzTraP2 interpolated the bands from 61 irreducible k-points. The sums over the Fermi surface are at 300 K, without spin–orbit coupling. The plasma frequency is Drude's, unscreened. All electrons are taken to have one mean free path λ, which isn't calculated. Correlations that make electrons heavier are left out.", "These figures depend on the U, and this method can leave a real Mott insulator metallic.", "These are the figures of the magnetic order that is given, and can change much with that order.", "The remaining notes are on the crystal's structure and ground state.", "r²SCAN+U can choose the wrong magnetic order, or give one to a crystal that really has none."], "caution": "The crystal's structure or ground state is in some doubt; see the notes after the results.", "values": {"plasma_frequency_eV": 1.51, "rms_fermi_velocity_1e5_m_per_s": 1.59, "resistivity_times_mean_free_path_1e-16_ohm_m2": 44.0, "spin_polarisation_of_current_percent": 60}, "structure": {"cell": {"a": 7.52}, "sites": [["Sr", "2a", 0, 0, 0], ["Ni", "6b", 0, 0.5, 0.5], ["Pd", "8c", 0.25, 0.25, 0.25], ["O", "24g", 0, 0.1783, 0.3123]], "relaxed_in": "r²SCAN+U (U = 2.4 eV on Ni)", "starting_structure": "a calculated one from the Open Quantum Materials Database"}, "ground_state": {"method": "r²SCAN+U", "program": "dft", "energy_above_hull_meV_per_atom": 96, "magnetic_order": "ferromagnetic", "kind_of_order_is_decided_in_this_method": false}, "notes_on_the_results": {"notes": ["The mean plasma frequency is 1.35 eV for the majority spin and 0.68 eV for the minority spin, which add in squares. In these sums the two spins have 0.34 and 0.03 states per eV and atom, with root-mean-square velocities of 1.48 and 2.42 × 10⁵ m/s. With one relaxation time, the current's spin polarisation is 60%, in favour of the majority spin.", "The remaining notes are on the crystal's structure and ground state.", "The magnetic order is undecided, since the lowest states are too close to rank with confidence.", "The crystal comes out as a metal with its U, which suits insulators: a U favours moments, and an order of charges or orbitals that would open a gap can be missed."]}, "run_times": {"this_property": ["r²SCAN+U single point with band energies, 3 runs (20 atoms, 8×8×8 k-mesh, spin-polarised): from 15 s (bands at 24 k-points) to 60 s (bands at 320 k-points) on 16 vCPUs (AMD EPYC), summing to 96 s.", "BoltzTraP2, band interpolation and Boltzmann transport, 2 runs (20 atoms, 13 bands): 4 s (24 irreducible k-points) and 6 s (61 irreducible k-points) on 4 vCPUs (Intel Xeon).", "Together these used 26 vCPU-minutes."]}}